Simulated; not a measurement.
{"formula": "Cs4OCl2", "space_group": "C2/m", "property": "relaxed structure and formation energy", "method": {"name": "r²SCAN+rVV10", "program": "dft"}, "notes": ["A learned potential took the relaxation's first steps, and DFT finished it. No distortion of lower symmetry was looked for, except any that an order of spins or orbitals brings, so the crystal may be unstable against one.", "The hull is built from a list of measured and predicted phases of these elements, in the same method. Most of those were relaxed by a learned potential and then loosely by DFT, which in a few left the potential's cell as it was.", "A label such as Cs1 counts that element's sites, in the structure's order.", "The formation energy is relative to bcc Cs, O₂ molecules and Cl₂ molecules.", "Our list of phases has no other structure of this formula, so none was compared.", "The gap in r²SCAN+rVV10 is typically 20 to 30% too narrow, by our tests."], "values": {"formation_energy_eV_per_atom": -1.834, "energy_above_hull_meV_per_atom": 29, "cohesive_energy_eV_per_atom": 3.06, "band_gap_eV": 2.03, "gap_is_direct": false, "least_direct_gap_eV": 2.25, "density_g_per_cm3": 4.24, "volume_Å3_per_atom": 34.6, "magnetic_order": "none", "dimensions_of_bonding": 3, "is_polar": false, "nearest_neighbours_Å": {"Cs–O": 2.83, "Cs–Cl": 3.5}, "neighbours": {"Cs1": "1 O at 2.83 Å and 5 Cl (2 at 3.50, 2 at 3.64 and 1 at 3.74 Å) [distorted CsOCl₅ trigonal prism]", "Cs2": "2 O at 2.88 Å (100° apart) and 3 Cl at 3.54 Å [distorted CsO₂Cl₃ square pyramid]", "O": "6 Cs (2 at 2.83 and 4 at 2.88 Å)", "Cl": "8 Cs at 3.50 to 3.74 Å"}, "shortest_distances_of_other_pairs_Å": {"Cs–Cs": 3.72}, "lowest_mixture_of_other_formulas": [{"formula": "Cs3OCl", "space_group": "Pnma", "share_of_atoms": 0.714, "formation_energy_eV_per_atom": -1.672, "structure_is_from": "the Materials Project"}, {"formula": "CsCl", "space_group": "Pm-3m", "share_of_atoms": 0.286, "formation_energy_eV_per_atom": -2.341, "structure_is_from": "the Materials Project"}], "energy_above_that_mixture_meV_per_atom": 29}, "structure": {"cell": {"a": 13.269, "b": 4.405, "c": 9.092, "beta": 114.3}, "sites": [["Cs", "4i", 0.0601, 0, 0.3374], ["Cs", "4i", 0.349, 0, 0.9495], ["O", "2a", 0, 0, 0], ["Cl", "4i", 0.3411, 0, 0.3342]], "relaxed_in": "r²SCAN+rVV10", "before_relaxation": {"source": "a calculated one from the Alexandria database", "space_group": "C2/m", "cell": {"a": 14.27, "b": 4.515, "c": 9.276, "beta": 116.08}, "sites": [["Cs", "4i", 0.0543, 0, 0.3381], ["Cs", "4i", 0.3528, 0, 0.9463], ["O", "2a", 0, 0, 0], ["Cl", "4i", 0.3455, 0, 0.3281]]}}, "notes_on_the_results": {"notes": ["The relaxed crystal is itself among the listed phases, one from Alexandria.", "No moments survive from a start with parallel spins.", "The band gap is indirect, from the zone-boundary point k = (0.5, 0.5, 0) to Γ. The least direct gap lies at Γ. Here k is in the reciprocal axes of the conventional cell."], "on_the_method": {"known_error": "On compounds with a large volume per atom in our tests, it missed measured formation enthalpies by 0.06 eV per atom and volumes by 1.7% on average. Its competing phases and elements may have used any of our builds. Put on one zero, their energies agreed within 0.13 meV per atom in nine of ten, but about one magnetic run in fifty ended in another state."}}, "run_times": {"relaxation_and_ground_state": ["The learned potential PET-MAD, first guess at the structure, which DFT may not use (7 atoms): 10 s on 4 vCPUs (Intel Xeon).", "r²SCAN+rVV10 single point, 2 runs (7 atoms): 15 s (36 k-points, spin-polarised) and 19 s (189 k-points) on 4 vCPUs (Intel Xeon).", "r²SCAN+rVV10 relaxation (7 atoms, 36 k-points, 6 steps): 18 s on 4 vCPUs (Intel Xeon).", "r²SCAN+rVV10 single point with band energies (7 atoms, 45 k-points, bands at 90 k-points): 8 s on 16 vCPUs (Intel Xeon).", "r²SCAN+rVV10 single point with band energies (7 atoms, 45 k-points, bands at 19 k-points): 8 s on 4 vCPUs (Intel Xeon).", "Together these used 6.8 vCPU-minutes."]}}